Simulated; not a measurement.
{"formula": "Ba3Ta2Se9", "space_group": "P2_1/c", "property": "electric field gradients and quadrupole couplings", "method": {"name": "r²SCAN+rVV10", "program": "dft", "known_error": "In our tests on 74 crystals, 83 quadrupole couplings of various elements lay typically 10% from the measured ones, and within 25% four times in five, though small ones can be far off."}, "notes": ["The gradients are for atoms at rest. Vzz is the tensor's principal value of largest size. A coupling is the size of eQVzz/h, for the isotope's tabulated quadrupole moment Q (Stone, IAEA, INDC(NDS)-0833, 2021). A site's number counts its element's sites in the structure's order.", "Spin–orbit coupling is left out, which can move the gradients at and beside Ta. In our tests it moved some heavy elements' by next to nothing, and Bi's in Bi₂Se₃ by over half.", "The remaining notes are on the crystal's structure and ground state.", "The gap in r²SCAN+rVV10 is typically 20 to 30% too narrow, by our tests."], "caution": "Some of these results are doubtful; see the notes after them.", "structure": {"cell": {"a": 7.366, "b": 12.394, "c": 17.605, "beta": 97.38}, "sites": [["Ba", "4e", 0.2381, 0.0871, 0.0848], ["Ba", "4e", 0.2475, 0.0638, 0.4175], ["Ba", "4e", 0.2505, 0.7477, 0.7472], ["Ta", "4e", 0.2163, 0.0624, 0.8508], ["Ta", "4e", 0.2757, 0.0682, 0.6527], ["Se", "4e", -0.0006, 0.0232, 0.2501], ["Se", "4e", 0.0073, 0.652, 0.5808], ["Se", "4e", 0.0084, 0.1932, 0.6175], ["Se", "4e", 0.195, 0.5841, 0.0703], ["Se", "4e", 0.2467, 0.2304, 0.7553], ["Se", "4e", 0.3185, 0.5787, 0.4385], ["Se", "4e", 0.4624, 0.21, 0.8798], ["Se", "4e", 0.4954, 0.5136, 0.2566], ["Se", "4e", 0.4897, 0.1611, 0.5816]], "relaxed_in": "r²SCAN+rVV10", "starting_structure": "a measured one from the Crystallography Open Database"}, "values": {"sites": {"Ba1": {"Vzz_1e21_V_per_m2": -3.71, "asymmetry": 0.6, "Vzz_axis": "at 25° to its shortest bond (to Se)", "isotope": "137Ba", "quadrupole_coupling_size_MHz": 21.2, "highest_NQR_line_MHz": 11.2}, "Ba2": {"Vzz_1e21_V_per_m2": -3.84, "asymmetry": 0.98, "isotope": "137Ba", "quadrupole_coupling_size_MHz": 21.9, "highest_NQR_line_MHz": 12.6}, "Ba3": {"Vzz_1e21_V_per_m2": -6.15, "asymmetry": 0.1, "Vzz_axis": "towards a neighbouring Se", "isotope": "137Ba", "quadrupole_coupling_size_MHz": 35.1, "highest_NQR_line_MHz": 17.6}, "Ta1": {"Vzz_1e21_V_per_m2": 15.6, "asymmetry": 0.66, "isotope": "181Ta", "quadrupole_coupling_size_MHz": 1194, "highest_NQR_line_MHz": 244}, "Ta2": {"Vzz_1e21_V_per_m2": 18.1, "asymmetry": 0.29, "isotope": "181Ta", "quadrupole_coupling_size_MHz": 1384, "highest_NQR_line_MHz": 294}, "Se1": {"Vzz_1e21_V_per_m2": 7.8, "asymmetry": 0.82}, "Se2": {"Vzz_1e21_V_per_m2": 3.25, "asymmetry": 0.31}, "Se3": {"Vzz_1e21_V_per_m2": 18.8, "asymmetry": 0.52}, "Se4": {"Vzz_1e21_V_per_m2": -4.35, "asymmetry": 0.35}, "Se5": {"Vzz_1e21_V_per_m2": 52.8, "asymmetry": 0.24}, "Se6": {"Vzz_1e21_V_per_m2": -5.76, "asymmetry": 0.74}, "Se7": {"Vzz_1e21_V_per_m2": 36.6, "asymmetry": 0.51}, "Se8": {"Vzz_1e21_V_per_m2": 7.32, "asymmetry": 0.94}, "Se9": {"Vzz_1e21_V_per_m2": 1.66, "asymmetry": 1.0}}}, "ground_state": {"method": "r²SCAN+rVV10", "program": "dft", "energy_above_hull_meV_per_atom": 0, "magnetic_order": "none"}, "notes_on_the_results": {"notes": ["Where the asymmetry is near 1, Vzz's sign and axis say little."]}, "run_times": {"this_property": ["r²SCAN+rVV10 single point with electric field gradients (56 atoms, 30 k-points): 85 s on 16 vCPUs (AMD EPYC)."]}}